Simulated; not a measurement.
{"series": "Loss of L from TiCl4L as a neutral molecule, in the gas", "what_changes": "the ligand L", "about": "These values are gathered from the members' own records, and the series may have further members that aren't given here. A pair of members is compared in the methods that have both. The methods disagree on it if two put it in opposite orders, each by more than any stated margin, and it's otherwise too close to tell if one is within that margin. Signs are counted likewise. A percentage is null where the mean size is within the margin. Agreement between methods doesn't show that they're right.", "quantities": [{"quantity": "the reaction's enthalpy at 298 K, in kJ/mol", "methods_and_checks": ["Single points, in Gaussian bases, on PBE0-D3(BJ) structures, with shared vibrational and spin–orbit terms. CCSD(T) is in a triple-zeta basis, with MP2's correction to quadruple zeta. A member may never have been made. The check that follows covers only the members that are marked as within it. On 25 measured binding enthalpies of neutral ligands (mostly CO on transition metals, and amines and ethers on group 13), ωB97M-V is off by a mean of 13 kJ/mol (12%), and misses the marks that were set beforehand."], "members": [{"member": "TiCl4(C2H4) (L = C2H4, ethylene)", "note": "In the lowest form found, C2H4 is only loosely held, over 1.3 times the sum of the covalent radii from the centre.", "ωB97M-V": 6.2, "PBE0-D3(BJ)": 7.2, "r²SCAN-D4": 5.3, "ωB97M(2)": 5.2, "CCSD(T)": 6.2}, {"member": "TiCl4(CO) (L = CO, carbonyl)", "ωB97M-V": -4.4, "PBE0-D3(BJ)": 4.7, "r²SCAN-D4": 4.9, "ωB97M(2)": -1.5, "CCSD(T)": -3.5}, {"member": "TiCl4(PH3) (L = PH3, phosphine)", "ωB97M-V": 13.5, "PBE0-D3(BJ)": 24.1, "r²SCAN-D4": 16.8, "ωB97M(2)": 16.6, "CCSD(T)": 15.9}, {"member": "TiCl4(PMe3) (L = PMe3, trimethylphosphine)", "ωB97M-V": 78.1, "PBE0-D3(BJ)": 89.7, "r²SCAN-D4": 79.0, "ωB97M(2)": 79.9, "CCSD(T)": 80.0}, {"member": "TiCl4(AsH3) (L = AsH3, arsine)", "ωB97M-V": 2.9, "PBE0-D3(BJ)": 11.1, "r²SCAN-D4": 3.2, "ωB97M(2)": 7.1, "CCSD(T)": 4.4}, {"member": "TiCl4(NH3) (L = NH3, ammine)", "ωB97M-V": 65.2, "PBE0-D3(BJ)": 66.1, "r²SCAN-D4": 64.5, "ωB97M(2)": 64.6, "CCSD(T)": 65.6}, {"member": "TiCl4(NH2Me) (L = NH2Me, methylamine)", "ωB97M-V": 79.0, "PBE0-D3(BJ)": 79.4, "r²SCAN-D4": 77.5, "ωB97M(2)": 80.1, "CCSD(T)": 82.3}, {"member": "TiCl4(NMe3) (L = NMe3, trimethylamine)", "ωB97M-V": 69.1, "PBE0-D3(BJ)": 66.0, "r²SCAN-D4": 62.9, "ωB97M(2)": 73.8, "CCSD(T)": 78.2}, {"member": "TiCl4(py) (L = py, pyridine)", "ωB97M-V": 62.3, "PBE0-D3(BJ)": 63.0, "r²SCAN-D4": 60.7, "ωB97M(2)": 65.9, "CCSD(T)": 67.4}, {"member": "TiCl4(NCMe) (L = NCMe, acetonitrile)", "ωB97M-V": 32.5, "PBE0-D3(BJ)": 35.0, "r²SCAN-D4": 34.6, "ωB97M(2)": 34.1, "CCSD(T)": 34.1}, {"member": "TiCl4(OH2) (L = OH2, aqua)", "ωB97M-V": 31.6, "PBE0-D3(BJ)": 29.6, "r²SCAN-D4": 32.4, "ωB97M(2)": 30.0, "CCSD(T)": 29.4}, {"member": "TiCl4(OMe2) (L = OMe2, dimethyl ether)", "ωB97M-V": 39.2, "PBE0-D3(BJ)": 34.1, "r²SCAN-D4": 35.8, "ωB97M(2)": 41.3, "CCSD(T)": 43.7}, {"member": "TiCl4(thf) (L = thf, tetrahydrofuran)", "ωB97M-V": 57.0, "PBE0-D3(BJ)": 51.2, "r²SCAN-D4": 53.4, "ωB97M(2)": 58.9, "CCSD(T)": 61.1}, {"member": "TiCl4(SMe2) (L = SMe2, dimethyl sulfide)", "ωB97M-V": 47.9, "PBE0-D3(BJ)": 54.5, "r²SCAN-D4": 50.1, "ωB97M(2)": 51.0, "CCSD(T)": 50.4}], "agreement": {"margin": 4.0, "all methods": {"on_each_member's_sign": {"agree": 12, "disagree": 1, "too_close_to_tell": 1}, "on_each_pair's_order": {"agree": 79, "disagree": 0, "too_close_to_tell": 12}}, "PBE0-D3(BJ) against ωB97M-V": {"on_each_member's_sign": {"agree": 12, "disagree": 1, "too_close_to_tell": 1}, "on_each_pair's_order": {"agree": 82, "disagree": 0, "too_close_to_tell": 9}, "mean_difference": 2.54, "mean_absolute_difference_as_percent_of_the_mean_size": 11.5, "mean_absolute_difference_in_changes_between_members_as_percent_of_their_mean_size": 20.1}, "r²SCAN-D4 against ωB97M-V": {"on_each_member's_sign": {"agree": 12, "disagree": 1, "too_close_to_tell": 1}, "on_each_pair's_order": {"agree": 80, "disagree": 0, "too_close_to_tell": 11}, "mean_difference": 0.0714, "mean_absolute_difference_as_percent_of_the_mean_size": 6.2, "mean_absolute_difference_in_changes_between_members_as_percent_of_their_mean_size": 12.1}, "ωB97M(2) against ωB97M-V": {"on_each_member's_sign": {"agree": 12, "disagree": 0, "too_close_to_tell": 2}, "on_each_pair's_order": {"agree": 86, "disagree": 0, "too_close_to_tell": 5}, "mean_difference": 1.92, "mean_absolute_difference_as_percent_of_the_mean_size": 5.7, "mean_absolute_difference_in_changes_between_members_as_percent_of_their_mean_size": 6.6}, "CCSD(T) against ωB97M-V": {"on_each_member's_sign": {"agree": 12, "disagree": 0, "too_close_to_tell": 2}, "on_each_pair's_order": {"agree": 85, "disagree": 0, "too_close_to_tell": 6}, "mean_difference": 2.51, "mean_absolute_difference_as_percent_of_the_mean_size": 6.7, "mean_absolute_difference_in_changes_between_members_as_percent_of_their_mean_size": 8.9}}}, {"quantity": "the length of the bond that breaks, in Å", "methods_and_checks": ["Relaxed in PBE0-D3(BJ), in the DFT code. On 33 measured gas-phase bond lengths, PBE0-D3(BJ) is off by a mean of 0.009 Å (0.5%), and passes the marks that were set beforehand."], "members": [{"member": "TiCl4(CO) (L = CO, carbonyl)", "PBE0-D3(BJ)": 2.409}, {"member": "TiCl4(PH3) (L = PH3, phosphine)", "PBE0-D3(BJ)": 2.692}, {"member": "TiCl4(PMe3) (L = PMe3, trimethylphosphine)", "PBE0-D3(BJ)": 2.609}, {"member": "TiCl4(AsH3) (L = AsH3, arsine)", "PBE0-D3(BJ)": 2.856}, {"member": "TiCl4(NH3) (L = NH3, ammine)", "PBE0-D3(BJ)": 2.273}, {"member": "TiCl4(NH2Me) (L = NH2Me, methylamine)", "PBE0-D3(BJ)": 2.279}, {"member": "TiCl4(NMe3) (L = NMe3, trimethylamine)", "PBE0-D3(BJ)": 2.405}, {"member": "TiCl4(py) (L = py, pyridine)", "PBE0-D3(BJ)": 2.341}, {"member": "TiCl4(NCMe) (L = NCMe, acetonitrile)", "PBE0-D3(BJ)": 2.267}, {"member": "TiCl4(OH2) (L = OH2, aqua)", "PBE0-D3(BJ)": 2.288}, {"member": "TiCl4(OMe2) (L = OMe2, dimethyl ether)", "PBE0-D3(BJ)": 2.309}, {"member": "TiCl4(thf) (L = thf, tetrahydrofuran)", "PBE0-D3(BJ)": 2.215}, {"member": "TiCl4(SMe2) (L = SMe2, dimethyl sulfide)", "PBE0-D3(BJ)": 2.672}]}]}